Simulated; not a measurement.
{"material": "amorphous Al₈₅Si₁₅ oxynitride with 50% N", "nominal_atomic_percent": {"Al": 37.61, "N": 27.88, "O": 27.88, "Si": 6.64}, "how_its_cells_were_made": "The learned potential PET-MAD-S 1.6 cooled 6 melts of about 103 atoms (starting temperature 3500 to 3700 K) at 76 to 81 K/ps, with its pressure corrected to DFT's, to 45% of their starting temperature, and then to 300 K in a few ps. VASP, in r²SCAN+rVV10 without spin, then relaxed each glass's atoms and volume at 0 K. Springs kept the hot anions from pairing. So fast a quench leaves more disorder than a real glass has, and the composition may really crystallise or unmix.", "cell": "Number 2 of 6. One cell's values scatter about the glass's.", "atoms_in_the_cell": {"Al": 39, "N": 29, "O": 29, "Si": 7}, "structure": {"method": "A learned potential's quench, last relaxed in r²SCAN+rVV10 by our DFT code.", "cubic_cell_side_angstrom": 10.464, "positions_angstrom": {"Al": [[8.87, 1.55, 9.65], [2.64, 4.5, 8.28], [3.69, 7.37, 7.43], [9.36, 6.69, 8.03], [1.43, 2.37, 6.34], [2.41, 7.61, 10.24], [1.84, 9.7, 2.91], [5.17, 8.94, 9.0], [5.51, 9.47, 6.0], [4.32, 2.24, 7.31], [5.73, 8.48, 3.12], [10.09, 6.63, 0.29], [7.79, 4.65, 10.32], [9.5, 0.69, 1.98], [4.54, 3.99, 2.44], [3.17, 10.38, 5.88], [7.38, 2.83, 3.45], [4.69, 1.03, 3.3], [2.61, 8.01, 4.95], [0.15, 6.37, 3.42], [6.48, 6.44, 6.8], [1.89, 4.74, 1.12], [9.64, 3.67, 1.49], [3.17, 0.07, 0.76], [0.03, 3.87, 8.86], [7.9, 7.86, 9.94], [6.22, 10.39, 0.65], [8.51, 8.0, 5.18], [1.67, 1.95, 2.97], [2.9, 2.84, 10.17], [8.78, 1.83, 6.12], [1.04, 5.49, 6.19], [10.27, 9.07, 9.86], [7.29, 5.77, 2.81], [6.59, 3.58, 6.34], [4.64, 6.06, 3.97], [1.59, 0.94, 8.48], [5.13, 4.7, 8.89], [6.83, 0.86, 8.24]], "N": [[9.18, 3.32, 10.06], [7.54, 4.51, 4.27], [4.07, 7.77, 3.43], [1.83, 9.77, 4.85], [9.6, 9.45, 5.79], [8.57, 6.15, 9.63], [6.9, 7.52, 2.15], [1.53, 7.57, 3.39], [2.78, 1.2, 7.09], [7.67, 1.38, 4.63], [10.37, 5.19, 4.82], [8.49, 3.57, 6.5], [5.98, 10.35, 2.56], [0.74, 7.48, 9.6], [6.84, 9.01, 4.78], [0.38, 0.47, 3.16], [3.88, 8.73, 6.21], [3.97, 3.25, 8.77], [9.24, 8.23, 0.8], [1.6, 4.17, 9.8], [9.06, 7.3, 3.57], [3.41, 4.72, 3.79], [8.89, 8.56, 8.46], [8.62, 0.86, 7.78], [3.06, 0.82, 2.46], [2.44, 8.94, 1.25], [2.86, 6.31, 1.04], [2.2, 4.08, 6.5], [8.32, 6.51, 6.36]], "O": [[5.76, 10.08, 7.7], [5.44, 6.39, 5.43], [9.8, 0.39, 0.22], [2.17, 6.86, 6.29], [7.15, 1.04, 10.02], [0.08, 5.33, 7.72], [4.66, 10.44, 10.31], [5.69, 7.54, 7.92], [5.57, 2.6, 2.95], [3.36, 3.5, 1.25], [6.51, 8.87, 10.2], [8.67, 2.26, 2.2], [6.09, 4.54, 10.27], [8.19, 4.77, 1.62], [0.47, 10.07, 8.33], [4.64, 3.25, 5.8], [8.45, 9.88, 2.73], [0.18, 5.53, 1.64], [6.11, 2.15, 7.37], [0.05, 1.42, 5.65], [3.5, 8.34, 9.02], [5.58, 5.36, 2.62], [4.69, 0.45, 5.02], [0.61, 2.38, 8.01], [6.21, 4.85, 7.5], [3.77, 5.82, 8.34], [0.85, 3.17, 1.98], [2.26, 1.16, 10.1], [2.27, 2.45, 4.61]], "Si": [[8.44, 8.18, 2.28], [0.26, 10.41, 4.86], [7.26, 10.42, 3.85], [2.8, 7.47, 2.24], [8.78, 4.9, 5.44], [3.22, 3.78, 5.11], [9.45, 9.82, 7.48]]}}, "density": {"method": "The volume that VASP's r²SCAN+rVV10 gave after the learned potential's quench.", "known_error": "It was 4% from the measured density (root mean square) in 45 oxide glasses and dense films.", "g_per_cm3": 3.07}, "thermal_conductivity": {"method": "Calculated by the harmonic theory of Allen and Feldman, in r²SCAN+rVV10 without spin, by our plane-wave PAW DFT code. That relaxed the cell's atoms again at its volume, to 0.003 eV/Å, and found its force constants by perturbation theory, at 500 eV and Γ. They were interpolated to 4×4×4 wavevectors, with the long-ranged forces of the Born charges. A mode's diffusivity sums its couplings to the others by the heat flux, and we gave that sum's delta function a Gaussian's standard deviation of 1.6 meV, which is four spacings of the lower half of the modes. The modes have Bose–Einstein statistics, and the structure is frozen at every temperature. Anharmonicity, the long free paths of sound waves, any electrons' heat and a film's interfaces are left out.", "known_error": "It usually reads low, and it failed its check on films. For about 55 bulk oxide glasses at room temperature, it gave a median 0.8 of the measured value, and 0.65 to 1.1 for eight in ten. About a quarter of those were measured as diffusivities, which we multiplied by our own heat capacities. For 19 oxide and nitride films the median was 0.8 too, but that range was 0.5 to 1.6, and it predicted the changes between one laboratory's films no better than assuming none. In–Zn and In–Ga–Zn oxides read 0.45 to 0.75, and no oxide of Hf or Zr could be checked. Other temperatures are nearly unchecked, and the cold values can be much lower still, as Si₃N₄'s was at 100 K.", "cautions": ["Some of these results are doubtful; see the notes after them."], "at_300_k_w_per_m_k": 1.47, "along_x_y_and_z_at_300_k_w_per_m_k": [1.45, 1.47, 1.47], "by_temperature_w_per_m_k": {"100 K": 0.542, "150 K": 0.877, "200 K": 1.14, "250 K": 1.33, "300 K": 1.47, "400 K": 1.65, "500 K": 1.75, "600 K": 1.82}, "notes_on_the_results": {"cautions": ["In this cell, halving or doubling the Gaussian changes the value at 100 K by 12%."]}}, "dielectric_response": {"method": "Perturbation theory in r²SCAN+rVV10 by our DFT code, on a shifted 2×2×2 mesh, with the ions' part from the harmonic modes at Γ. One soft mode can dominate that part in a cell.", "known_error": "These weren't themselves checked against measurements. In 356 oxide cells both constants were a median 2% above those of a method in VASP, whose static constant erred by about 25% against measured oxides. That one was 1.6 to 1.8 times too high for five of nine films with much La or Zr, and only 0.4 to 0.6 of the four highest measured constants, those of Nb₂O₅, SrTa₂O₆, LaLuO₃ and a bismuth borate.", "electronic_dielectric_constant": 3.51, "static_dielectric_constant": 9.53, "mean_born_charges_e": {"Al": 2.71, "N": -2.32, "O": -2.04, "Si": 2.94}}, "run_times": ["r²SCAN+rVV10 relaxation, perturbation theory with a field and Allen–Feldman sums in our DFT code (104 atoms): 416 s on 16 vCPUs (AMD EPYC)."]}